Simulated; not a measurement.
{"formula": "PuH2I3", "space_group": "P-1", "property": "band gap", "method": {"name": "HSE06, without phonons or spin–orbit coupling", "program": "dft", "known_error": "We have no test on such magnets, and in our tests on four magnetic dioxides of actinides HSE06 missed the measured gap by 0.3 eV on average."}, "notes": ["The least direct gap is taken within one spin.", "Spin–orbit coupling, which is left out, splits a partly filled f shell, and may change this gap markedly.", "Coordinates of k are in the reciprocal axes of the conventional cell.", "The remaining notes are on the crystal's structure and ground state.", "A partly filled 5f shell has several states in r²SCAN, and a calculation can end in one that is up to 0.1 eV per atom above the lowest, with another gap and another ranking of the magnetic orders.", "r²SCAN puts the filled 5f levels of plutonium too high and the empty ones too low, so the real gap may be much wider than r²SCAN's, as it was by 1.5 to 2 eV in our tests of three dioxides.", "r²SCAN+rVV10 can choose the wrong magnetic order, or give one to a crystal that really has none."], "caution": "The crystal's structure or ground state is in some doubt; see the notes after the results.", "structure": {"cell": {"a": 7.957, "b": 8.042, "c": 9.241, "alpha": 98.44, "beta": 126.5, "gamma": 105.71}, "sites": [["Pu", "1a", 0, 0, 0], ["Pu", "1d", 0.5, 0, 0], ["H", "2i", -0.0674, 0.3781, 0.6251], ["H", "2i", 0.0312, 0.3891, 0.7254], ["I", "2i", -0.0352, 0.8405, 0.6513], ["I", "2i", 0.3255, 0.8085, 0.1858], ["I", "2i", 0.4503, 0.3353, 0.1573]], "relaxed_in": "r²SCAN+rVV10", "starting_structure": "a calculated one from the Alexandria database"}, "values": {"band_gap_eV": 2.58, "gap_type": "indirect, but nearly direct", "valence_top_at": "Γ", "conduction_bottom_at": "zone-boundary point k = (0, 0.5, −0.5)", "least_direct_gap_eV": 2.6, "least_direct_gap_at": "Γ", "band_gap_with_spin_orbit_eV": null}, "ground_state": {"method": "r²SCAN+rVV10", "program": "dft", "energy_above_hull_meV_per_atom": 50, "band_gap_eV": 0.82, "band_gap_with_spin_orbit_eV": 0.71, "magnetic_order": "ferromagnetic", "kind_of_order_is_decided_in_this_method": false}, "notes_on_the_results": {"notes": ["Both edges belong to the majority spin.", "HSE06 with spin–orbit coupling isn't set up here for magnets. The change that the coupling makes in r²SCAN+rVV10 would leave a gap of 2.47 eV, but what it does to this partly filled shell there needn't hold in HSE06.", "The remaining notes are on the crystal's structure and ground state.", "The crystal's relaxation moved far from the starting structure.", "The ground state's moments on plutonium are the spins alone, without the orbital moments that spin–orbit coupling brings. The real moments on plutonium, and their order, may be quite different, or they may vanish.", "The magnetic order is undecided, since the lowest states are too close to rank with confidence."]}, "run_times": {"this_property": ["HSE06 single point with band energies, 2 runs (12 atoms, 3×3×3 k-mesh, bands at 8 k-points, spin-polarised): 13 to 64 min each on 16 vCPUs.", "PBEsol+U single point, 2 runs (12 atoms, 8 k-points, spin-polarised): 33 s to 2.7 min each on 4 vCPUs (Intel Xeon).", "PBEsol+U search for the lowest filling of the orbitals (12 atoms, 8 k-points, spin-polarised, light settings): 6.4 min on 4 vCPUs (Intel Xeon).", "Together these used 21 vCPU-hours."]}}